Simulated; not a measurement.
{"formula": "CoAu2Sn4", "space_group": "C2/m", "property": "electric field gradients and quadrupole couplings", "method": {"name": "r²SCAN", "program": "dft", "known_error": "These runs use the DFT code's usual PAW data, as the ground state did."}, "notes": ["The gradients are for atoms at rest. Vzz is the tensor's principal value of largest size. A coupling is the size of eQVzz/h, for the isotope's tabulated quadrupole moment Q (Stone, IAEA, INDC(NDS)-0833, 2021). A site's number counts its element's sites in the structure's order.", "Spin–orbit coupling is left out, which can move the gradients at and beside Au and Sn. In our tests it moved some heavy elements' by next to nothing, and Bi's in Bi₂Se₃ by over half.", "The gradients are those of the magnetic state, whose order, uneven filling of the orbitals or slight distortion can give a site a gradient or an asymmetry that the structure's symmetry forbids. Where it makes a site's atoms differ, the largest is given. An NQR line leaves out the hyperfine field of that order, which would split it.", "The remaining notes are on the crystal's structure and ground state.", "r²SCAN puts the magnetic metals Cr, Fe and Co too low in energy beside many of their compounds, so one that has been made can seem unstable, most of all where that element is among its competing phases. r²SCAN puts grey tin, the reference for Sn, about 0.1 eV per atom too far below white tin, the metal (against the real difference in Mehl et al., arXiv:2010.07168). So a metal's formation energy can be about 0.1 eV too high for each Sn atom, as our fit to measured intermetallics also finds, with a wide scatter. That changes its energy above the hull only where elemental Sn is a competing phase.", "r²SCAN can give a metal moments that are too large, or that the real one lacks, and can choose the wrong order."], "caution": "Some of these results are doubtful; see the notes after them.", "structure": {"cell": {"a": 12.861, "b": 4.123, "c": 6.731, "beta": 121.55}, "sites": [["Co", "2a", 0, 0, 0], ["Au", "4i", 0.2542, 0, 0.2574], ["Sn", "4i", 0.1036, 0, 0.448], ["Sn", "4i", 0.3923, 0, 0.0516]], "relaxed_in": "r²SCAN", "starting_structure": "a calculated one from the Alexandria database"}, "values": {"sites": {"Co": {"Vzz_1e21_V_per_m2": -2.12, "asymmetry": 0.32, "isotope": "59Co", "quadrupole_coupling_size_MHz": 21.5, "highest_NQR_line_MHz": 4.56}, "Au": {"Vzz_1e21_V_per_m2": -19.5, "asymmetry": 0.33, "Vzz_axis": "towards a neighbouring Co", "isotope": "197Au", "quadrupole_coupling_size_MHz": 257, "highest_NQR_line_MHz": 131}, "Sn1": {"Vzz_1e21_V_per_m2": -14.8, "asymmetry": 0.38}, "Sn2": {"Vzz_1e21_V_per_m2": 21.1, "asymmetry": 0.49}}}, "ground_state": {"method": "r²SCAN", "program": "dft", "energy_above_hull_meV_per_atom": 27, "magnetic_order": "ferromagnetic"}, "notes_on_the_results": {"notes": ["By Löwdin's projections in the DFT code, Au's d orbitals hold 9.58 electrons, and dxy + dx²−y² − (dxz + dyz)/2 − dz² is +0.02, with z along the axis of Vzz. These counts move charge from anions to cations, so they compare only between sites with like neighbours, and to about 0.03 electron. A positive imbalance makes Vzz more positive, but uneven p orbitals, which aren't counted, often outweigh it.", "The gradient at Au is less sure than the known error says. Those of linear gold(I) were 11 to 38% too small, and those of square-planar gold(III) up to 1.9 mm/s off, most of all where the measured one is near zero.", "At Co, Sn1 and Sn2, a coarser mesh of k-points may change the gradient by up to a quarter, or by 0.04 × 10²¹ V/m² where it is small."]}, "run_times": {"this_property": ["r²SCAN single point with electric field gradients (7 atoms, 2,560 k-points, spin-polarised): 1.8 min on 16 vCPUs (Intel Xeon).", "r²SCAN single point with electric field gradients on a coarser k-mesh as a check (7 atoms, 1,296 k-points, spin-polarised): 79 s on 16 vCPUs (Intel Xeon).", "r²SCAN single point (7 atoms, 640 k-points, spin-polarised): 53 s on 16 vCPUs (AMD EPYC).", "Together these used 63 vCPU-minutes."]}}